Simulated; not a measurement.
{"formula": "CeAsO3", "space_group": "P2_1/c", "property": "Bader charges", "method": {"name": "r²SCAN+U (U = 1 eV on Ce), with Bader's analysis of the density", "program": "our DFT code", "known_error": "In our tests on over 100 crystals, our DFT code's and VASP's mean charges of an element differed by 0.01 e in the median, and by about 0.3 e at most, in perchlorates, where our DFT code's match a calculation with all the electrons."}, "notes": ["A Bader charge is not an oxidation state: in a salt it's usually smaller, and in an alloy it also counts how the atoms share the space.", "Our own script averages the atoms' charges, and gives any maximum of the density on a bond between two like atoms of a non-metal or metalloid to those atoms.", "The remaining notes are on the crystal's structure and ground state.", "In our tests on UO₂, CeO₂ and CeF₃, the gap in r²SCAN+U was about 1 to 3 eV too narrow (against the measured gaps in Chen and Kaltsoyannis, J. Phys. Chem. C 126, 11426, 2022; Lukens et al., Chemical Science, 2023; and Itoh et al., Journal of Luminescence, 2009).", "r²SCAN+U can choose the wrong magnetic order, or give one to a crystal that really has none."], "caution": "The crystal's structure or ground state is in some doubt; see the notes after the results.", "structure": {"cell": {"a": 9.097, "b": 7.835, "c": 8.286, "beta": 103.49}, "sites": [["Ce", "4e", 0.0123, 0.1881, 0.343], ["Ce", "4e", 0.4033, 0.1638, 0.7761], ["As", "4e", 0.205, 0.5173, 0.5485], ["As", "4e", 0.3122, 0.5896, 0.9379], ["O", "4e", 0.1115, 0.6076, 0.9114], ["O", "4e", 0.1321, 0.1726, 0.1173], ["O", "4e", 0.1557, 0.0322, 0.8321], ["O", "4e", 0.3125, 0.1364, 0.4577], ["O", "4e", 0.3805, 0.6339, 0.148], ["O", "4e", 0.395, 0.0383, 0.0887]], "relaxed_in": "r²SCAN+U (U = 1 eV on Ce)", "starting_structure": "a calculated one from the Materials Project"}, "values": {"mean_charges_e": {"Ce": 2.22, "As": 1.69, "O": -1.3}, "mean_basin_volumes_Å3": {"Ce": 17.6, "As": 14.4, "O": 13.3}}, "ground_state": {"method": "r²SCAN+U", "program": "our DFT code", "energy_above_hull_meV_per_atom": 6, "magnetic_order": "ferromagnetic", "kind_of_order_is_decided_in_this_method": false}, "notes_on_the_results": {"notes": ["The remaining notes are on the crystal's structure and ground state.", "Learned potentials relaxed some other structures of this formula and put them higher, and DFT didn't calculate them, so one may still be lower.", "The magnetic order is undecided, since the lowest states are too close to rank with confidence."]}, "run_times": {"this_property": ["Our DFT code, r²SCAN+U single point with Bader charges (40 atoms, 72 k-points, spin-polarised): 4.1 min on 16 vCPUs (AMD EPYC)."]}}